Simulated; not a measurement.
{"series": "Core levels of the products of the adsorption of trimethylsilyl compounds, Me3SiX, on bare α-Al₂O₃(0001)", "what_changes": "the group X", "about": "These values are gathered from the members' own records, and the series may have further members that aren't given here. A pair of members is compared in the methods that have both. The methods disagree on it if two put it in opposite orders, each by more than any stated margin, and it's otherwise too close to tell if one is within that margin. Signs are counted likewise. A percentage is null where the mean size is within the margin. Agreement between methods doesn't show that they're right.", "quantities": [{"quantity": "Si 2p3/2 binding energy from the clean face's vacuum level, in eV", "methods_and_checks": ["Plane-wave PAW DFT in VASP 6.6.1, as the difference of total energies with and without a core hole, corrected on a surface for the hole's periodic images. Each functional takes the same structure, which r²SCAN+rVV10 in our DFT code relaxed, mostly from a learned potential's proposal. Each element's binding energies are tied to one measured line, so the functionals' agreement on their size shows little, and it's their changes between members that test them. The runs have a frozen core, and on our test molecules r²SCAN's 2p shifts of Al, Si, P and S were on average 6 to 7% larger than all-electron PySCF's, by up to 0.6 eV, and some metals' were off by as large a share or more. A small shift whose initial- and final-state parts nearly cancel can be off by a larger one. A member with unlike atoms of an element gives the sort that its note names. Unless the quantity names an element, that atom can be of another element from one member to the next, as the one that binds comes first. Outside metals each face has its own zero, its vacuum level, so a change of binding energy between faces includes that of their potentials, and spectra wouldn't show it as it stands. Members can differ in their site and coverage, and their own records have the known errors."], "members": [{"member": "SiHMe3", "note": "2p3/2 of Si in C2H7Si, bonded to H and 2 C, and to O of the surface; its sort is unchecked against measurements", "r²SCAN": 106.84, "HSE06": 106.88, "PBEsol": 106.75}, {"member": "SiMe3F", "note": "2p3/2 of Si in C2H6FSi, bonded to F and 2 C, and to O of the surface; its sort is unchecked against measurements", "r²SCAN": 107.67, "HSE06": 107.71, "PBEsol": 107.54}, {"member": "SiMe3(OH)", "note": "2p3/2 of Si in C2H7OSi, bonded to O and 2 C, and to O of the surface; its sort is unchecked against measurements", "r²SCAN": 107.37, "HSE06": 107.4, "PBEsol": 107.26}, {"member": "SiMe3(OMe)", "note": "2p3/2 of Si in C3H9OSi, bonded to O and 2 C, and to O of the surface; its sort is unchecked against measurements", "r²SCAN": 107.23, "HSE06": 107.27, "PBEsol": 107.13}], "agreement": {"margin": 0.1, "all methods": {"on_each_member's_sign": {"agree": 4, "disagree": 0}, "on_each_pair's_order": {"agree": 6, "disagree": 0}}, "HSE06 against r²SCAN": {"on_each_member's_sign": {"agree": 4, "disagree": 0}, "on_each_pair's_order": {"agree": 6, "disagree": 0}, "mean_difference": 0.0375, "mean_absolute_difference_as_percent_of_the_mean_size": 0.0, "mean_absolute_difference_in_changes_between_members_as_percent_of_their_mean_size": 1.1}, "PBEsol against r²SCAN": {"on_each_member's_sign": {"agree": 4, "disagree": 0}, "on_each_pair's_order": {"agree": 6, "disagree": 0}, "mean_difference": -0.108, "mean_absolute_difference_as_percent_of_the_mean_size": 0.1, "mean_absolute_difference_in_changes_between_members_as_percent_of_their_mean_size": 4.9}}}, {"quantity": "shift of the named atom's line from the free molecule's, in eV", "methods_and_checks": ["Plane-wave PAW DFT in VASP 6.6.1, as the difference of total energies with and without a core hole, corrected on a surface for the hole's periodic images. Each functional takes the same structure, which r²SCAN+rVV10 in our DFT code relaxed, mostly from a learned potential's proposal. Each element's binding energies are tied to one measured line, so the functionals' agreement on their size shows little, and it's their changes between members that test them. The runs have a frozen core, and on our test molecules r²SCAN's 2p shifts of Al, Si, P and S were on average 6 to 7% larger than all-electron PySCF's, by up to 0.6 eV, and some metals' were off by as large a share or more. A small shift whose initial- and final-state parts nearly cancel can be off by a larger one. A member with unlike atoms of an element gives the sort that its note names. Unless the quantity names an element, that atom can be of another element from one member to the next, as the one that binds comes first. Outside metals each face has its own zero, its vacuum level, so a change of binding energy between faces includes that of their potentials, and spectra wouldn't show it as it stands. Members can differ in their site and coverage, and their own records have the known errors."], "members": [{"member": "SiHMe3", "note": "2p3/2 of Si in C2H7Si, bonded to H and 2 C, and to O of the surface; counted from free SiHMe3's Si bonded to H and 3 C; its sort is unchecked against measurements", "r²SCAN": 0.87, "HSE06": 0.89, "PBEsol": 0.75}, {"member": "SiMe3F", "note": "2p3/2 of Si in C2H6FSi, bonded to F and 2 C, and to O of the surface; counted from free SiMe3F's Si bonded to F and 3 C; its sort is unchecked against measurements", "r²SCAN": 0.62, "HSE06": 0.63, "PBEsol": 0.53}, {"member": "SiMe3(OH)", "note": "2p3/2 of Si in C2H7OSi, bonded to O and 2 C, and to O of the surface; counted from free SiMe3(OH)'s Si bonded to O and 3 C; its sort is unchecked against measurements", "r²SCAN": 0.9, "HSE06": 0.9, "PBEsol": 0.81}, {"member": "SiMe3(OMe)", "note": "2p3/2 of Si in C3H9OSi, bonded to O and 2 C, and to O of the surface; counted from free SiMe3(OMe)'s Si bonded to O and 3 C; its sort is unchecked against measurements", "r²SCAN": 0.92, "HSE06": 0.93, "PBEsol": 0.83}], "agreement": {"margin": 0.1, "all methods": {"on_each_member's_sign": {"agree": 4, "disagree": 0}, "on_each_pair's_order": {"agree": 3, "disagree": 0, "too_close_to_tell": 3}}, "HSE06 against r²SCAN": {"on_each_member's_sign": {"agree": 4, "disagree": 0}, "on_each_pair's_order": {"agree": 3, "disagree": 0, "too_close_to_tell": 3}, "mean_difference": 0.01, "mean_absolute_difference_as_percent_of_the_mean_size": 1.2, "mean_absolute_difference_in_changes_between_members_as_percent_of_their_mean_size": 6.5}, "PBEsol against r²SCAN": {"on_each_member's_sign": {"agree": 4, "disagree": 0}, "on_each_pair's_order": {"agree": 3, "disagree": 0, "too_close_to_tell": 3}, "mean_difference": -0.0975, "mean_absolute_difference_as_percent_of_the_mean_size": 11.8, "mean_absolute_difference_in_changes_between_members_as_percent_of_their_mean_size": 9.7}}}, {"quantity": "C 1s binding energy from the clean face's vacuum level, in eV", "methods_and_checks": ["Plane-wave PAW DFT in VASP 6.6.1, as the difference of total energies with and without a core hole, corrected on a surface for the hole's periodic images. Each functional takes the same structure, which r²SCAN+rVV10 in our DFT code relaxed, mostly from a learned potential's proposal. Each element's binding energies are tied to one measured line, so the functionals' agreement on their size shows little, and it's their changes between members that test them. The runs have a frozen core, and on our test molecules r²SCAN's 2p shifts of Al, Si, P and S were on average 6 to 7% larger than all-electron PySCF's, by up to 0.6 eV, and some metals' were off by as large a share or more. A small shift whose initial- and final-state parts nearly cancel can be off by a larger one. A member with unlike atoms of an element gives the sort that its note names. Unless the quantity names an element, that atom can be of another element from one member to the next, as the one that binds comes first. Outside metals each face has its own zero, its vacuum level, so a change of binding energy between faces includes that of their potentials, and spectra wouldn't show it as it stands. Members can differ in their site and coverage, and their own records have the known errors."], "members": [{"member": "SiHMe3", "note": "1s of C in CH3, bonded to 3 H, and to Al of the surface; its sort is unchecked against measurements", "r²SCAN": 288.12, "HSE06": 288.14, "PBEsol": 288.24}, {"member": "SiMe3F", "note": "1s of C in CH3, bonded to 3 H, and to Al of the surface; its sort is unchecked against measurements", "r²SCAN": 288.21, "HSE06": 288.24, "PBEsol": 288.34}, {"member": "SiMe3(OH)", "note": "1s of C in CH3, bonded to 3 H, and to Al of the surface; its sort is unchecked against measurements", "r²SCAN": 288.14, "HSE06": 288.16, "PBEsol": 288.27}, {"member": "SiMe3(OMe)", "note": "1s of C in CH3, bonded to 3 H, and to Al of the surface; its sort is unchecked against measurements", "r²SCAN": 288.08, "HSE06": 288.11, "PBEsol": 288.21}], "agreement": {"margin": 0.1, "all methods": {"on_each_member's_sign": {"agree": 4, "disagree": 0}, "on_each_pair's_order": {"agree": 1, "disagree": 0, "too_close_to_tell": 5}}, "HSE06 against r²SCAN": {"on_each_member's_sign": {"agree": 4, "disagree": 0}, "on_each_pair's_order": {"agree": 1, "disagree": 0, "too_close_to_tell": 5}, "mean_difference": 0.025, "mean_absolute_difference_as_percent_of_the_mean_size": 0.0, "mean_absolute_difference_in_changes_between_members_as_percent_of_their_mean_size": null}, "PBEsol against r²SCAN": {"on_each_member's_sign": {"agree": 4, "disagree": 0}, "on_each_pair's_order": {"agree": 1, "disagree": 0, "too_close_to_tell": 5}, "mean_difference": 0.127, "mean_absolute_difference_as_percent_of_the_mean_size": 0.0, "mean_absolute_difference_in_changes_between_members_as_percent_of_their_mean_size": null}}}, {"quantity": "shift from the substrate's own line, of a surface atom that the species has changed, in eV", "methods_and_checks": ["Plane-wave PAW DFT in VASP 6.6.1, as the difference of total energies with and without a core hole, corrected on a surface for the hole's periodic images. Each functional takes the same structure, which r²SCAN+rVV10 in our DFT code relaxed, mostly from a learned potential's proposal. Each element's binding energies are tied to one measured line, so the functionals' agreement on their size shows little, and it's their changes between members that test them. The runs have a frozen core, and on our test molecules r²SCAN's 2p shifts of Al, Si, P and S were on average 6 to 7% larger than all-electron PySCF's, by up to 0.6 eV, and some metals' were off by as large a share or more. A small shift whose initial- and final-state parts nearly cancel can be off by a larger one. A member with unlike atoms of an element gives the sort that its note names. Unless the quantity names an element, that atom can be of another element from one member to the next, as the one that binds comes first. Outside metals each face has its own zero, its vacuum level, so a change of binding energy between faces includes that of their potentials, and spectra wouldn't show it as it stands. Members can differ in their site and coverage, and their own records have the known errors."], "members": [{"member": "SiHMe3", "note": "1s of surface O bonded to 2 Al, and to Si of the species; its sort is unchecked against measurements", "r²SCAN": 1.48, "HSE06": 1.49, "PBEsol": 1.39}, {"member": "SiMe3F", "note": "1s of surface O bonded to 2 Al, and to Si of the species; its sort is unchecked against measurements", "r²SCAN": 1.54, "HSE06": 1.56, "PBEsol": 1.44}, {"member": "SiMe3(OH)", "note": "1s of surface O bonded to 2 Al, and to Si of the species; its sort is unchecked against measurements", "r²SCAN": 1.44, "HSE06": 1.45, "PBEsol": 1.35}, {"member": "SiMe3(OMe)", "note": "1s of surface O bonded to 2 Al, and to Si of the species; its sort is unchecked against measurements", "r²SCAN": 1.35, "HSE06": 1.36, "PBEsol": 1.27}], "agreement": {"margin": 0.1, "all methods": {"on_each_member's_sign": {"agree": 4, "disagree": 0}, "on_each_pair's_order": {"agree": 2, "disagree": 0, "too_close_to_tell": 4}}, "HSE06 against r²SCAN": {"on_each_member's_sign": {"agree": 4, "disagree": 0}, "on_each_pair's_order": {"agree": 2, "disagree": 0, "too_close_to_tell": 4}, "mean_difference": 0.0125, "mean_absolute_difference_as_percent_of_the_mean_size": 0.9, "mean_absolute_difference_in_changes_between_members_as_percent_of_their_mean_size": 4.9}, "PBEsol against r²SCAN": {"on_each_member's_sign": {"agree": 4, "disagree": 0}, "on_each_pair's_order": {"agree": 2, "disagree": 0, "too_close_to_tell": 4}, "mean_difference": -0.09, "mean_absolute_difference_as_percent_of_the_mean_size": 6.2, "mean_absolute_difference_in_changes_between_members_as_percent_of_their_mean_size": 9.8}}}, {"quantity": "O 1s binding energy from the clean face's vacuum level, in eV", "methods_and_checks": ["Plane-wave PAW DFT in VASP 6.6.1, as the difference of total energies with and without a core hole, corrected on a surface for the hole's periodic images. Each functional takes the same structure, which r²SCAN+rVV10 in our DFT code relaxed, mostly from a learned potential's proposal. Each element's binding energies are tied to one measured line, so the functionals' agreement on their size shows little, and it's their changes between members that test them. The runs have a frozen core, and on our test molecules r²SCAN's 2p shifts of Al, Si, P and S were on average 6 to 7% larger than all-electron PySCF's, by up to 0.6 eV, and some metals' were off by as large a share or more. A small shift whose initial- and final-state parts nearly cancel can be off by a larger one. A member with unlike atoms of an element gives the sort that its note names. Unless the quantity names an element, that atom can be of another element from one member to the next, as the one that binds comes first. Outside metals each face has its own zero, its vacuum level, so a change of binding energy between faces includes that of their potentials, and spectra wouldn't show it as it stands. Members can differ in their site and coverage, and their own records have the known errors."], "members": [{"member": "SiMe3(OH)", "note": "1s of O in C2H7OSi, bonded to H and Si, and to Al of the surface; its sort is unchecked against measurements", "r²SCAN": 539.22, "HSE06": 539.18, "PBEsol": 539.16}, {"member": "SiMe3(OMe)", "note": "1s of O in C3H9OSi, bonded to C and Si, and to Al of the surface; its sort is unchecked against measurements", "r²SCAN": 538.61, "HSE06": 538.57, "PBEsol": 538.66}], "agreement": {"margin": 0.1, "all methods": {"on_each_member's_sign": {"agree": 2, "disagree": 0}, "on_each_pair's_order": {"agree": 1, "disagree": 0}}, "HSE06 against r²SCAN": {"on_each_member's_sign": {"agree": 2, "disagree": 0}, "on_each_pair's_order": {"agree": 1, "disagree": 0}, "mean_difference": -0.04, "mean_absolute_difference_as_percent_of_the_mean_size": 0.0, "mean_absolute_difference_in_changes_between_members_as_percent_of_their_mean_size": 0.0}, "PBEsol against r²SCAN": {"on_each_member's_sign": {"agree": 2, "disagree": 0}, "on_each_pair's_order": {"agree": 1, "disagree": 0}, "mean_difference": -0.005, "mean_absolute_difference_as_percent_of_the_mean_size": 0.0, "mean_absolute_difference_in_changes_between_members_as_percent_of_their_mean_size": 18.0}}}]}